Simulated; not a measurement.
{"formula": "Y2Ir2Cu", "space_group": "C2/c", "property": "Bader charges", "method": {"name": "r²SCAN, with Bader's analysis of the density", "program": "our DFT code", "known_error": "In our tests on over 100 crystals, our DFT code's and VASP's mean charges of an element differed by 0.01 e in the median, and by about 0.3 e at most, in perchlorates, where our DFT code's match a calculation with all the electrons."}, "notes": ["A Bader charge is not an oxidation state: in a salt it's usually smaller, and in an alloy it also counts how the atoms share the space.", "Our own script averages the atoms' charges, and gives any maximum of the density on a bond between two like atoms of a non-metal or metalloid to those atoms.", "Electrons between the atoms, as in an electride, count as an atom's unless the density has a maximum there.", "The values leave out spin–orbit coupling."], "caution": "The crystal's structure or ground state is in some doubt; see the notes after the results.", "structure": {"cell": {"a": 9.753, "b": 5.355, "c": 7.803, "beta": 106.3}, "sites": [["Y", "8f", 0.1464, 0.1482, 0.1491], ["Ir", "8f", 0.1337, 0.3554, 0.5107], ["Cu", "4e", 0, 0.6496, 0.25]], "relaxed_in": "r²SCAN", "starting_structure": "a calculated one from the Alexandria database"}, "values": {"mean_charges_e": {"Y": 1.68, "Ir": -1.54, "Cu": -0.28}, "mean_basin_volumes_Å3": {"Y": 15.1, "Ir": 25.4, "Cu": 16.7}}, "ground_state": {"method": "r²SCAN", "program": "our DFT code", "energy_above_hull_meV_per_atom": 34, "magnetic_order": "none"}, "notes_on_the_results": {"notes": ["The remaining notes are on the crystal's structure and ground state.", "The crystal lies 34 meV per atom above another structure of this formula, one from Alexandria in space group Immm."]}, "run_times": {"this_property": ["Our DFT code, r²SCAN single point with Bader charges (10 atoms, 486 k-points): 22 s on 16 vCPUs (Intel Xeon)."]}}